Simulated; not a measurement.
{"formula": "Eu2YbN2", "space_group": "P-3m1", "property": "band gap", "method": {"name": "HSE06, without phonons or spin–orbit coupling", "program": "dft", "known_error": "In our tests HSE06 left no gap in two magnets that are measured to have one of about 1 eV or more."}, "notes": ["The calculation keeps the crystal's symmetry, so it could miss a gap that needs orbitals or charges to order, or atoms to pair.", "The remaining notes are on the crystal's structure and ground state.", "r²SCAN puts Eu's filled 4f levels too high, which narrows the gap of a compound of divalent Eu or closes it, and its volume can be 5% too small. r²SCAN binds trivalent Yb too weakly, by about 0.6 eV for each Yb atom beyond its usual error, and divalent YbCl₂ by 0.4, in our tests against measurement. It also puts Yb's filled 4f levels too high, which narrows the gap of a compound of divalent Yb or closes it.", "r²SCAN+rVV10 can give a metal moments that are too large, or that the real one lacks, and can choose the wrong order."], "caution": "The crystal's structure or ground state is in some doubt; see the notes after the results.", "structure": {"cell": {"a": 3.501, "c": 9.166}, "sites": [["Eu", "2d", "1/3", "2/3", 0.2993], ["Yb", "1a", 0, 0, 0], ["N", "2d", "1/3", "2/3", 0.8445]], "relaxed_in": "r²SCAN+rVV10", "starting_structure": "a guess, made by putting other elements into another crystal's structure, and relaxing or resizing it with learned potentials"}, "values": {"band_gap_eV": 0.0}, "ground_state": {"method": "r²SCAN+rVV10", "program": "dft", "energy_above_hull_meV_per_atom": 0, "band_gap_eV": 0.0, "band_gap_with_spin_orbit_eV": 0.0, "magnetic_order": "ferrimagnetic"}, "notes_on_the_results": {"notes": ["Neither spin has a gap at the Fermi level in HSE06.", "The remaining notes are on the crystal's structure and ground state.", "Spin–orbit coupling takes the ground state's density of states at the Fermi level from 1.09 to 1.84 per eV per atom. So large a change may come from a sharp peak, and is then unreliable."]}, "run_times": {"this_property": ["HSE06 single point with band energies, 2 runs (5 atoms, 192 k-points, bands at 8 k-points, spin-polarised): 4.6 to 7.1 min each on 16 vCPUs (Intel Xeon).", "PBEsol+U single point, 2 runs (5 atoms, 36 k-points, spin-polarised): 8 to 15 s each on 4 vCPUs (Intel Xeon).", "PBEsol+U search for the lowest filling of the orbitals (5 atoms, 36 k-points, spin-polarised, light settings): 11 s on 4 vCPUs (Intel Xeon).", "Together these used 3.2 vCPU-hours."]}}